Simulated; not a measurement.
{"series": "Responses to fields and strains: Hf0.5Zr0.5O2 with 2 Ca on cation sites and 2 anion vacancies, in a cell of 32 formula units, as a (001) film", "what_changes": "the strain", "about": "These values are gathered from the members' own records, and the series may have further members that aren't given here. A pair of members is compared in the methods that have both. The methods disagree on it if two put it in opposite orders, each by more than any stated margin, and it's otherwise too close to tell if one is within that margin. Signs are counted likewise. A percentage is null where the mean size is within the margin. Agreement between methods doesn't show that they're right.", "quantities": [{"quantity": "the polar phase's static permittivity normal to the film", "methods_and_checks": ["DFT, for one domain at 0 K, from structures that the learned potential PET-MAD proposed. Each functional has its own relaxations. Against measurements, the static permittivity of stress-free cells in r²SCAN+rVV10 had errors of −31 to +145% (8 values) in HfO2 and its alloys and −11 to +27% (6 values) in ZrO2 and its alloys."], "members": [{"member": "-2%", "r²SCAN+rVV10": 25.5, "r²SCAN": 25.5, "PBEsol": 26.3, "LDA": 28.6}, {"member": "0%", "r²SCAN+rVV10": 25.1, "r²SCAN": 25.7, "PBEsol": 25.9, "LDA": 25.1}, {"member": "2%", "r²SCAN+rVV10": 26.6, "r²SCAN": 27.7, "PBEsol": 27.6, "LDA": 25.6}], "agreement": {"margin": 0.3, "all methods": {"on_each_member's_sign": {"agree": 3, "disagree": 0}, "on_each_pair's_order": {"agree": 1, "disagree": 1, "too_close_to_tell": 1}}, "r²SCAN against r²SCAN+rVV10": {"on_each_member's_sign": {"agree": 3, "disagree": 0}, "on_each_pair's_order": {"agree": 2, "disagree": 0, "too_close_to_tell": 1}, "mean_difference": 0.567, "mean_absolute_difference_as_percent_of_the_mean_size": 2.2, "mean_absolute_difference_in_changes_between_members_as_percent_of_their_mean_size": 73.3}, "PBEsol against r²SCAN+rVV10": {"on_each_member's_sign": {"agree": 3, "disagree": 0}, "on_each_pair's_order": {"agree": 3, "disagree": 0}, "mean_difference": 0.867, "mean_absolute_difference_as_percent_of_the_mean_size": 3.4, "mean_absolute_difference_in_changes_between_members_as_percent_of_their_mean_size": 13.3}, "LDA against r²SCAN+rVV10": {"on_each_member's_sign": {"agree": 3, "disagree": 0}, "on_each_pair's_order": {"agree": 2, "disagree": 1}, "mean_difference": 0.7, "mean_absolute_difference_as_percent_of_the_mean_size": 5.3, "mean_absolute_difference_in_changes_between_members_as_percent_of_their_mean_size": 273.3}}}, {"quantity": "the polar phase's e33, in C/m²", "methods_and_checks": ["DFT, for one domain at 0 K, from structures that the learned potential PET-MAD proposed. Each functional has its own relaxations. Signs are for an axis along the polarisation, as counted from the fluorite structure. This quantity wasn't checked against measurements in HfO2 or ZrO2."], "members": [{"member": "-2%", "r²SCAN": -0.45, "PBEsol": -0.57, "LDA": -0.72}, {"member": "0%", "r²SCAN": -1.02, "PBEsol": -1.11, "LDA": -1.3}, {"member": "2%", "r²SCAN": -1.67, "PBEsol": -1.68, "LDA": -1.78}]}, {"quantity": "the polar phase's d33 with its plane clamped, in pm/V", "methods_and_checks": ["DFT, for one domain at 0 K, from structures that the learned potential PET-MAD proposed. Each functional has its own relaxations. Signs are for an axis along the polarisation, as counted from the fluorite structure. This quantity wasn't checked against measurements in HfO2 or ZrO2."], "members": [{"member": "-2%", "r²SCAN": -1.12, "PBEsol": -1.46}, {"member": "0%", "r²SCAN": -2.73, "PBEsol": -3.08, "LDA": -3.44}, {"member": "2%", "r²SCAN": -4.91, "PBEsol": -5.12, "LDA": -5.25}]}, {"quantity": "the monoclinic phase's static permittivity normal to the film, with its long axis (when stress-free) along the film's normal and its twofold axis in the film's plane", "methods_and_checks": ["DFT, for one domain at 0 K, from structures that the learned potential PET-MAD proposed. Each functional has its own relaxations. Against measurements, the static permittivity of stress-free cells in r²SCAN+rVV10 had errors of −31 to +145% (8 values) in HfO2 and its alloys and −11 to +27% (6 values) in ZrO2 and its alloys."], "members": [{"member": "-2%", "r²SCAN+rVV10": 15.2, "r²SCAN": 15.4, "PBEsol": 15.7, "LDA": 14.9}, {"member": "0%", "r²SCAN+rVV10": 15.4, "r²SCAN": 15.9, "PBEsol": 16.1, "LDA": 15.1}], "agreement": {"margin": 0.2, "all methods": {"on_each_member's_sign": {"agree": 2, "disagree": 0}, "on_each_pair's_order": {"agree": 0, "disagree": 0, "too_close_to_tell": 1}}, "r²SCAN against r²SCAN+rVV10": {"on_each_member's_sign": {"agree": 2, "disagree": 0}, "on_each_pair's_order": {"agree": 0, "disagree": 0, "too_close_to_tell": 1}, "mean_difference": 0.35, "mean_absolute_difference_as_percent_of_the_mean_size": 2.3, "mean_absolute_difference_in_changes_between_members_as_percent_of_their_mean_size": 150.0}, "PBEsol against r²SCAN+rVV10": {"on_each_member's_sign": {"agree": 2, "disagree": 0}, "on_each_pair's_order": {"agree": 0, "disagree": 0, "too_close_to_tell": 1}, "mean_difference": 0.6, "mean_absolute_difference_as_percent_of_the_mean_size": 3.9, "mean_absolute_difference_in_changes_between_members_as_percent_of_their_mean_size": 100.0}, "LDA against r²SCAN+rVV10": {"on_each_member's_sign": {"agree": 2, "disagree": 0}, "on_each_pair's_order": {"agree": 0, "disagree": 0, "too_close_to_tell": 1}, "mean_difference": -0.3, "mean_absolute_difference_as_percent_of_the_mean_size": 2.0, "mean_absolute_difference_in_changes_between_members_as_percent_of_their_mean_size": 0.0}}}, {"quantity": "the tetragonal phase's static permittivity normal to the film, with its fourfold axis in the film's plane", "methods_and_checks": ["DFT, for one domain at 0 K, from structures that the learned potential PET-MAD proposed. Each functional has its own relaxations. Against measurements, the static permittivity of stress-free cells in r²SCAN+rVV10 had errors of −31 to +145% (8 values) in HfO2 and its alloys and −11 to +27% (6 values) in ZrO2 and its alloys."], "members": [{"member": "0%", "note": "In every method the tetragonal cell has distorted with the cell's own period, and only 40 to 44% of the Hf and Zr that could have eight bonds keep them. That can halve its permittivity.", "r²SCAN+rVV10": 37.2, "r²SCAN": 41.4, "PBEsol": 38.0, "LDA": 33.7}, {"member": "2%", "note": "In every method the tetragonal cell has distorted with the cell's own period, and only 27 to 40% of the Hf and Zr that could have eight bonds keep them. That can halve its permittivity.", "r²SCAN+rVV10": 39.7, "r²SCAN": 43.2, "PBEsol": 41.4, "LDA": 37.4}], "agreement": {"margin": 0.4, "all methods": {"on_each_member's_sign": {"agree": 2, "disagree": 0}, "on_each_pair's_order": {"agree": 1, "disagree": 0}}, "r²SCAN against r²SCAN+rVV10": {"on_each_member's_sign": {"agree": 2, "disagree": 0}, "on_each_pair's_order": {"agree": 1, "disagree": 0}, "mean_difference": 3.85, "mean_absolute_difference_as_percent_of_the_mean_size": 10.0, "mean_absolute_difference_in_changes_between_members_as_percent_of_their_mean_size": 28.0}, "PBEsol against r²SCAN+rVV10": {"on_each_member's_sign": {"agree": 2, "disagree": 0}, "on_each_pair's_order": {"agree": 1, "disagree": 0}, "mean_difference": 1.25, "mean_absolute_difference_as_percent_of_the_mean_size": 3.3, "mean_absolute_difference_in_changes_between_members_as_percent_of_their_mean_size": 36.0}, "LDA against r²SCAN+rVV10": {"on_each_member's_sign": {"agree": 2, "disagree": 0}, "on_each_pair's_order": {"agree": 1, "disagree": 0}, "mean_difference": -2.9, "mean_absolute_difference_as_percent_of_the_mean_size": 7.5, "mean_absolute_difference_in_changes_between_members_as_percent_of_their_mean_size": 48.0}}}]}